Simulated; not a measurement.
{"formula": "P", "space_group": "Cmce", "property": "band gap", "method": {"name": "HSE06, without phonons or spin–orbit coupling, but for the values that name the coupling", "program": "dft"}, "notes": ["The change that spin–orbit coupling makes to the gap is from HSE06 made self-consistent with it.", "Coordinates of k are in the reciprocal axes of the conventional cell."], "caution": "The crystal's structure or ground state is in some doubt; see the notes after the results.", "values": {"band_gap_eV": 0.4, "gap_type": "direct", "valence_top_at": "zone-boundary point k = (0, 1, 0)", "conduction_bottom_at": "zone-boundary point k = (0, 1, 0)", "least_direct_gap_eV": 0.4, "band_gap_with_spin_orbit_eV": 0.4, "least_direct_gap_with_spin_orbit_eV": 0.4}, "measured": ["The measured band gap is 0.287 eV, at 2 K, by photoluminescence, on a single crystal, taken here to be of the form with space group Cmce (Carré et al., arXiv:2010.15449, 2020).", "A measured gap includes the effects of vibrations and of spin–orbit coupling, which usually narrow it, and an optical one is lower again by the exciton's binding. Where the gap is indirect, a value that isn't said to be direct or indirect may be the lowest direct gap.", "Measured: band gap 0.35 eV (orthorhombic black phosphorus (A17)).", "Measured: band gap 0.3 eV (orthorhombic layered black phosphorus, electrical measurements).", "Measured: band gap 0.3 eV (black phosphorus, bulk).", "Measured: band gap 0.33 eV (black phosphorus (orthorhombic), 4.4 K, scanning tunneling spectroscopy).", "Measured: band gap 0.3 eV (black phosphorus, direct)."], "structure": {"cell": {"a": 3.302, "b": 10.695, "c": 4.467}, "sites": [["P", "8f", 0, 0.0991, 0.0851]], "relaxed_in": "r²SCAN+rVV10", "starting_structure": "a measured one from the Crystallography Open Database"}, "ground_state": {"method": "r²SCAN+rVV10", "program": "dft", "energy_above_hull_meV_per_atom": 0, "band_gap_eV": 0.0, "magnetic_order": "none"}, "notes_on_the_results": {"notes": ["The remaining notes are on the crystal's structure and ground state.", "The ground state's bands, in r²SCAN+rVV10, touch or overlap only slightly, and that functional can close a real gap."], "on_the_method": {"known_error": "In our tests on 27 semiconductors to which it gave under 1 eV, HSE06 missed the measured gap by 0.2 eV on average."}}, "run_times": {"this_property": ["HSE06 single point with band energies, 3 runs (4 atoms, 300 k-points): from 18 s to 43 s (both of those: bands at 4 k-points) on 16 vCPUs, summing to 81 s.", "r²SCAN+SOC single point with band energies (4 atoms, 320 k-points, with a search for the band edges): 15 s on 16 vCPUs (AMD EPYC).", "HSE06+SOC single point (4 atoms, 300 k-points): 38 s on 16 vCPUs (AMD EPYC).", "HSE06+SOC single point with band energies, 2 runs (4 atoms, 300 k-points, bands at 4 k-points): 92 s to 3.2 min each on 16 vCPUs (AMD EPYC).", "r²SCAN single point, 2 runs (4 atoms): 2 s (144 k-points) and 15 s (2,646 k-points) on 4 vCPUs.", "r²SCAN single point with band energies, 2 runs (4 atoms, 576 k-points): 4 s (bands at 4 k-points) and 12 s (bands at 429 k-points) on 4 vCPUs.", "r²SCAN single point with band energies (4 atoms, 576 k-points, bands at 1,475 k-points): 11 s on 16 vCPUs (Intel Xeon).", "Together these used 2.0 vCPU-hours."]}}